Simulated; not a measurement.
{"formula": "K4InBr4Cl", "space_group": "I4/m", "property": "spin–orbit splittings at the band edges", "method": {"name": "r²SCAN with spin–orbit coupling", "program": "dft", "known_error": "In our tests on 11 semiconductors with no atom heavier than tellurium, r²SCAN's split-off energies were typically 5% under the measured ones (in Carrier and Wei, arXiv:cond-mat/0403409), while its gaps are usually too narrow, and its spin splittings have had only one test against measurement (Sakano et al., arXiv:1205.3005)."}, "notes": ["The bands, and so the gap, were made self-consistent with spin–orbit coupling, with no atom moved.", "The crystal has an inversion, which with time reversal keeps every level twofold, so no band's spins are split.", "Coordinates of k are in the reciprocal axes of the conventional cell.", "The remaining notes are on the crystal's structure and ground state.", "The gap of a halide in r²SCAN+rVV10 is typically 25 to 35% too narrow, by our tests."], "values": {"r²SCAN_gap_without_the_coupling_eV": 3.4, "r²SCAN_gap_with_the_coupling_eV": 3.36, "valence_top_at": "zone-boundary point k = (0.5, 0.5, 0.5)", "conduction_bottom_at": "zone-boundary point k = (0.5, 0, 0.5)", "valence_spin_splitting_meV": 0, "valence_spin_splitting_coefficient_α_eV_Å": 0, "conduction_spin_splitting_meV": 0, "conduction_spin_splitting_coefficient_α_eV_Å": 0}, "structure": {"cell": {"a": 10.257, "c": 6.495}, "sites": [["K", "8h", 0.2092, 0.4012, 0], ["In", "2a", 0, 0, 0], ["Br", "8h", 0.0976, 0.6972, 0], ["Cl", "2b", 0, 0, 0.5]], "relaxed_in": "r²SCAN+rVV10", "starting_structure": "a calculated one, made by putting other elements into a structure from the Materials Project or the Crystallography Open Database and relaxing it with the learned potential PET-OMat"}, "ground_state": {"method": "r²SCAN+rVV10", "program": "dft", "energy_above_hull_meV_per_atom": 24, "magnetic_order": "none"}, "notes_on_the_results": {"notes": ["Without the coupling, neither edge is a threefold level that lies clear of the other bands, so no split-off energy is given."]}, "run_times": {"this_property": ["r²SCAN single point, 2 runs (10 atoms): 6 s (32 k-points) and 9 s (108 k-points) on 4 vCPUs (Intel Xeon).", "r²SCAN single point with band energies, 2 runs (10 atoms, 32 k-points): 7 s (bands at 30 k-points) and 8 s (bands at 38 k-points) on 4 vCPUs (Intel Xeon 6975P-C).", "r²SCAN+SOC single point with band energies (10 atoms, 32 k-points, with a search for the band edges over many further k-points): 7 s on 16 vCPUs (AMD EPYC).", "Together these used 3.9 vCPU-minutes."]}}